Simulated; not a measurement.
{"material": "amorphous Zn₅₀Ge₃₀In₂₀ oxide", "nominal_atomic_percent": {"Ge": 12.5, "In": 8.33, "O": 58.33, "Zn": 20.83}, "how_its_cells_were_made": "The learned potential PET-MAD-S 1.6 cooled 6 melts of about 97 atoms (starting temperature 3300 to 3600 K) at 73 to 80 K/ps, with its pressure corrected to DFT's, to 45% of their starting temperature, and then to 300 K in a few ps. VASP, in r²SCAN+rVV10 without spin, then relaxed each glass's atoms and volume at 0 K. Springs kept the hot anions from pairing. So fast a quench leaves more disorder than a real glass has, and the composition may really crystallise or unmix.", "cells": 6, "density": {"method": "The volume that VASP's r²SCAN+rVV10 gave after the learned potential's quench.", "known_error": "It was 4% from the measured density (root mean square) in 45 oxide glasses and dense films.", "g_per_cm3": 5.35}, "thermal_conductivity": {"method": "Calculated by the harmonic theory of Allen and Feldman, in r²SCAN+rVV10 without spin, by our plane-wave PAW DFT code. That relaxed each cell's atoms again at its volume, to 0.003 eV/Å, and found its force constants by perturbation theory, at 500 eV and Γ. They were interpolated to 4×4×4 wavevectors, with the long-ranged forces of the Born charges. A mode's diffusivity sums its couplings to the others by the heat flux, and we gave that sum's delta function a Gaussian's standard deviation of 0.96 to 1.1 meV, which is four spacings of the lower half of the modes. The modes have Bose–Einstein statistics, and the structure is frozen at every temperature. Anharmonicity, the long free paths of sound waves, any electrons' heat and a film's interfaces are left out.", "known_error": "It usually reads low, and it failed its check on films. For about 55 bulk oxide glasses at room temperature, it gave a median 0.8 of the measured value, and 0.65 to 1.1 for eight in ten. About a quarter of those were measured as diffusivities, which we multiplied by our own heat capacities. For 19 oxide and nitride films the median was 0.8 too, but that range was 0.5 to 1.6, and it predicted the changes between one laboratory's films no better than assuming none. In–Zn and In–Ga–Zn oxides read 0.45 to 0.75, and no oxide of Hf or Zr could be checked. Other temperatures are nearly unchecked, and the cold values can be much lower still, as Si₃N₄'s was at 100 K.", "numerical_tests": "In tests on three to fourteen oxide cells each, other k-points, a higher cutoff or HSE06 moved the value at 300 K by under 2%. Twice the atoms moved Al₂O₃'s by 2%, and SiO₂'s by −1 ± 8%. VASP's force constants, with our own sum, agreed within 3% in two cells.", "at_300_k_w_per_m_k": 0.671, "its_standard_error_over_the_cells": 0.01, "by_cell_at_300_k_w_per_m_k": {"1": 0.626, "2": 0.685, "3": 0.648, "4": 0.726, "5": 0.681, "6": 0.661}, "thermal_diffusivity_at_300_k_mm2_per_s": 0.273, "by_temperature_w_per_m_k": {"100 K": 0.413, "150 K": 0.522, "200 K": 0.592, "250 K": 0.639, "300 K": 0.671, "400 K": 0.711, "500 K": 0.733, "600 K": 0.746}}, "minimum_thermal_conductivity": {"method": "Cahill and Pohl's formula, for comparison, with the speeds of sound from Voigt's averages of VASP's r²SCAN+rVV10 elastic constants. For those a learned potential proposed how the ions follow a strain.", "known_error": "For about 75 oxides and nitrides, the value at 300 K was a median 1.0 times the measured one, and 0.7 to 1.6 for eight in ten. Such cells' Young's moduli average about a fifth under the measured ones, so the speeds are probably a tenth low.", "longitudinal_and_transverse_speeds_km_per_s": [4.84, 2.44], "at_300_k_w_per_m_k": 0.89, "at_high_temperature_w_per_m_k": 0.98}, "thermodynamics": {"method": "Our harmonic sums over the same r²SCAN+rVV10 modes of our DFT code, at constant volume.", "known_error": "They weren't checked against measurements. They leave out anharmonicity, expansion, the glass transition and the configurational entropy.", "heat_capacity_j_per_g_k": {"100 K": 0.214, "150 K": 0.303, "200 K": 0.371, "250 K": 0.421, "300 K": 0.459, "400 K": 0.508, "500 K": 0.536, "600 K": 0.554}, "vibrational_entropy_at_300_k_j_per_k_and_mole_of_atoms": 21.8, "zero_point_energy_mev_per_atom": 65.9}, "vibrations": {"method": "Our sums over the same harmonic r²SCAN+rVV10 modes and Allen–Feldman diffusivities of our DFT code, with the cells pooled. A participation ratio is 1 where all atoms share a mode's energy equally.", "known_error": "They weren't checked against measurements. In four cells of various glasses, VASP's wavenumbers agreed within about 5 cm⁻¹ (root mean square). So small a cell describes the lowest band poorly, and overstates a localised mode's participation ratio.", "columns": ["per cent of the modes", "their mean diffusivity in mm²/s", "per cent of the conductivity at 300 K", "their mean participation ratio at Γ", "per cent of the infrared intensity at Γ, by the Born charges of every cell"], "by_wavenumber_per_cm": {"0 to 50": [2.2, 0.7, 7.4, 0.25, 0.2], "50 to 100": [10.0, 0.438, 20.6, 0.31, 1.1], "100 to 150": [12.0, 0.372, 20.8, 0.35, 2.3], "150 to 200": [10.0, 0.327, 14.7, 0.41, 3.7], "200 to 250": [8.6, 0.255, 9.6, 0.41, 4.8], "250 to 300": [7.3, 0.197, 6.0, 0.39, 4.6], "300 to 350": [6.5, 0.176, 4.5, 0.32, 6.6], "350 to 400": [5.1, 0.147, 2.8, 0.24, 8.1], "400 to 450": [5.2, 0.176, 3.1, 0.21, 10.7], "450 to 500": [5.7, 0.191, 3.5, 0.22, 11.7], "500 to 550": [4.9, 0.178, 2.6, 0.18, 7.9], "550 to 600": [4.4, 0.119, 1.4, 0.13, 5.7], "600 to 650": [3.0, 0.089, 0.6, 0.09, 5.0], "650 to 700": [2.8, 0.077, 0.5, 0.08, 5.6], "700 to 750": [4.0, 0.116, 0.9, 0.11, 9.7], "750 to 800": [4.0, 0.117, 0.8, 0.1, 6.8], "800 to 850": [2.9, 0.078, 0.3, 0.07, 3.7], "850 to 900": [1.2, 0.032, 0.0, 0.03, 1.7], "900 to 950": [0.2, 0.02, 0.0, 0.02, 0.1]}}, "dielectric_response": {"method": "Perturbation theory in r²SCAN+rVV10 by our DFT code, on a shifted 2×2×2 mesh, with the ions' part from the harmonic modes at Γ. One soft mode can dominate that part in a cell, so these are medians over every cell.", "known_error": "These weren't themselves checked against measurements. In 356 oxide cells both constants were a median 2% above those of a method in VASP, whose static constant erred by about 25% against measured oxides. That one was 1.6 to 1.8 times too high for five of nine films with much La or Zr, and only 0.4 to 0.6 of the four highest measured constants, those of Nb₂O₅, SrTa₂O₆, LaLuO₃ and a bismuth borate.", "electronic_dielectric_constant": 3.75, "static_dielectric_constant": 11.2, "mean_born_charges_e": {"Ge": 3.28, "In": 3.21, "O": -1.93, "Zn": 2.13}}, "run_times": ["r²SCAN+rVV10 relaxation, perturbation theory with a field and Allen–Feldman sums in our DFT code, 6 runs (96 to 101 atoms): 432 to 784 s each on 16 vCPUs (AMD EPYC)."]}